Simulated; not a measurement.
{"formula": "Sr2GeO4", "space_group": "P2_1/c", "property": "a calculation that gave no result", "of": {"calculation": "a search for hops in a learned potential", "settings": {"ion": "Sr", "by": "interstitial"}}, "method": {"name": "a search for hops in a learned potential, for the crystal as relaxed in r²SCAN", "program": "UPET 0.3.1, and the DFT code"}, "notes": ["The remaining notes are on the crystal's structure and ground state.", "The gap in r²SCAN is typically 20 to 30% too narrow, by our tests."], "structure": {"cell": {"a": 5.843, "b": 7.218, "c": 11.095, "beta": 116.92}, "sites": [["Sr", "4e", 0.0193, 0.0028, 0.3002], ["Sr", "4e", 0.2994, 0.6535, 0.571], ["Ge", "4e", 0.347, 0.217, 0.5821], ["O", "4e", 0.1437, 0.1693, 0.1379], ["O", "4e", 0.2653, 0.1709, 0.9253], ["O", "4e", 0.2754, 0.5176, 0.061], ["O", "4e", 0.3268, 0.7472, 0.3081]], "relaxed_in": "r²SCAN", "starting_structure": "a calculated one from the Materials Project"}, "ground_state": {"method": "r²SCAN", "program": "dft", "energy_above_hull_meV_per_atom": 0, "magnetic_order": "none"}, "notes_on_the_results": {"notes": ["No barrier is given for interstitial Sr, since the search in the learned potential failed to reach the saddle of a hop that may decide the barrier, and a second search, in PET-OMat, gave no sound path either. So DFT had no sound path to calculate. The search ran in the learned potential PET-MAD, in a supercell of 56 atoms that repeats every 9.3 Å, with the crystal's lattice held. The interstitial and its saddles were then relaxed again in a cell of 224 atoms (14.7 Å), whose energies are given. The potential has no notion of charge. The interstitial can rest in several forms. Form A is at (0.40, 0.10, 0.33), with 6 O at 2.27 to 2.55 Å and 3 Ge at 2.88 to 3.02 Å. Form B, which is 0.59 eV higher, is at (0.37, 0.47, 0.27), with 6 O at 2.33 to 2.71 Å and 2 Ge at 2.66 to 2.96 Å. Energies are counted from the interstitial's lowest form. The interstitial's lowest hops are one from form B to form B, in which 2 atoms move together, by 4.59 and 2.14 Å, with its saddle at 0.69 eV (1.93 in the smaller cell); one from form A to form B, in which 2 atoms move together, by 2.18 and 2.04 Å, at 0.73 eV; one from form B to form B, of 4.68 Å, at 0.97 eV (1.82 in the smaller cell); one from form A to form B, of 2.73 Å, at 1.14 eV; one from form A to form B, of 2.33 Å, at 1.35 eV. Of 32 candidate hops, 20 were followed to a saddle, and 8 of those proved to be several hops in a row. As the potential relaxes them, without DFT, the hops that it followed to a saddle cross the crystal along [201] at 0.69 eV, which fails a check and may be far off. That figure doesn't count as a value. Halfway along, and roughly relaxed by the potential in the smaller cell, one hop whose saddle wasn't reached lies at 0.67 eV. The search broke down there, so that is no result. The search was then repeated with PET-OMat as the potential. As the potential relaxes them, without DFT, the hops that it followed to a saddle cross the crystal along b at 0.98 eV, which is at best an upper limit. That figure doesn't count as a value. Halfway along, and roughly relaxed by the potential in the smaller cell, one hop whose saddle wasn't reached lies at 0.73 eV. The search broke down there, so that is no result. Every barrier, place, length and energy here, but the perfect crystal's, comes from structures that the learned potential relaxed and DFT didn't. Fixed settings of the search for hops, unless a run says otherwise: BFGS relaxes the defect's forms to 0.015 eV/Å or for 150 steps, whichever comes first. Each hop is first relaxed halfway along, in up to 5 of the roomiest ways past the atoms in between. Only hops that may bear on a barrier, and a few more, get a band, by one of those ways. Another way gets one only if its middle lies below that band's top, so a lower way can be missed. A band starts with 5 to 9 images between its ends, and has springs of 1 eV/Å² and the improved tangent. FIRE moves it to 0.3 eV/Å or for 25 steps, and then, with its top image climbing and looser limits for the others, to 0.04 eV/Å or for 80 steps. A band that passes a resting place is split there. A top image that hasn't settled is then moved on its own, by BFGS. A hop is given up if its ends relax to other places, if over 0.12 eV/Å is left on its top image, or if an atom jumps over 2.2 Å between images. In a larger cell BFGS relaxes each form and saddle to 0.01 eV/Å or for 110 steps, with a saddle kept from moving along its band. Any band still running 120 minutes into the search is stopped, and so is any relaxation at 180 minutes. Within one search, any second potential only recalculates the energies, with no atom moved, and its figures aren't given here."]}, "run_times": {"this_calculation": ["The learned potential PET-MAD, relaxations and nudged elastic bands for an interstitial's hops, then single points of the smaller cell in PET-OMat (57 atoms, at least 20 paths, minima and saddles relaxed again with 225 atoms): 89 min on 16 vCPUs (AMD EPYC).", "The learned potential PET-OMat, relaxations and nudged elastic bands for an interstitial's hops, then single points of the smaller cell in PET-MAD (57 atoms, at least 20 paths, minima and saddles relaxed again with 225 atoms): 59 min on 16 vCPUs (AMD EPYC).", "Together these used 40 vCPU-hours."]}}